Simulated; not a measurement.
{"formula": "Ag2BeSiSe4", "space_group": "I-4", "property": "point defect", "of": {"defect": "Se vacancy"}, "method": {"name": "DD-RSH-CAM supercell at one k-point, with the atoms held where r²SCAN left them after a search in PBEsol, and corrected for its size", "program": "VASP 6.6.1, with our DFT code for the band gap and the permittivities, and pydefect 0.10.1 for the correction", "known_error": "Seven anion vacancies' levels were 0.2 eV from measured ones on average."}, "notes": ["Charges from +2 to −2 were calculated, in a supercell of 48 atoms whose images lie 10.7 Å apart. There, at one mean-value k-point, away from Γ, VASP relaxed 15 defect structures with PBEsol, and then, with r²SCAN, the best at each charge that the defect held. A relaxation stops, often at its first step in the second functional, once it is predicted to gain under 4 meV more in the first or 8 meV in the second, and that gain is counted. One that runs out of steps may have up to 50 meV left. The size correction (after Kumagai and Oba) uses a static permittivity of 8.9 to 9.6 by axis.", "Only the nearest neighbours are listed, so longer bonds may be left out.", "The remaining notes are on the crystal's structure and ground state.", "r²SCAN puts Cu's and Ag's filled d levels too high, so such a compound's gap is typically 0.6 to 1.1 eV too narrow, and can close."], "caution": "Some of these results are doubtful; see the notes after them.", "structure": {"cell": {"a": 5.907, "c": 10.243}, "sites": [["Ag", "2a", 0, 0, 0], ["Ag", "2c", 0, 0.5, 0.25], ["Be", "2b", 0, 0, 0.5], ["Si", "2d", 0, 0.5, 0.75], ["Se", "8g", 0.1946, 0.2484, 0.6219]], "relaxed_in": "r²SCAN", "starting_structure": "a calculated one from the Alexandria database"}, "values": {"host_band_gap_eV": 2.9, "stable_charges": [2, 0, -1, -2], "transition_levels": [{"charges": "+2/0", "above_valence_band_eV": 0.98, "below_conduction_band_eV": 1.92}, {"charges": "0/-1", "above_valence_band_eV": 2.52, "below_conduction_band_eV": 0.38}, {"charges": "-1/-2", "above_valence_band_eV": 2.64, "below_conduction_band_eV": 0.26}]}, "ground_state": {"method": "r²SCAN", "program": "our DFT code", "energy_above_hull_meV_per_atom": 17, "magnetic_order": "none"}, "notes_on_the_results": {"notes": ["VASP then ran DD-RSH-CAM on five of the defect's structures and on the perfect cell, with the atoms held. Those are the states that were stable in r²SCAN or might become so, and the hybrid hasn't tested any other charge. The valence-band top is the perfect cell's highest level, moved by r²SCAN's step from its k-point to the true top, and the gap of 2.9 eV is DD-RSH-CAM's by our DFT code. DD-RSH-CAM's share of exact exchange falls from 100% at short range to 14% at long range, which is the inverse of the crystal's electronic permittivity, and is half way between at 0.4 Å.", "As the Fermi level rises through the gap, the defect's charge goes from +2 to 0, then −1, then −2. (+2/0) lies 0.98 eV above the valence-band top and 1.92 eV below the conduction-band bottom. It takes more than one electron at once (negative U), and there the charge +1 lies 0.19 eV higher. (0/−1) lies 2.52 eV above the valence-band top and 0.38 eV below the conduction-band bottom. (−1/−2) lies 2.64 eV above the valence-band top and 0.26 eV below the conduction-band bottom.", "Counting from the valence-band top, the study from r²SCAN's energies, in HSE06's gap of 2.4 eV, has (+2/0) at 0.55 eV; (0/−1) at 2.02 eV; (−1/−2) at 2.29 eV. That puts (+2/0) 1.89 eV, (0/−1) 0.42 eV and (−1/−2) 0.15 eV below HSE06's conduction-band bottom.", "At a charge of +2, its nearest Be (at first 2.24 Å away) moves about 0.75 Å outwards, its nearest Si (at first 2.29 Å away) moves about 0.95 Å outwards, and its 2 nearest Ag (at first 2.66 Å away) move about 0.7 Å outwards. At a charge of 0, one Ag atom nearby moves 2.2 Å towards the site, and then has 1 Si at 2.55 Å, 1 Be at 2.67 Å, 2 Ag at 2.74 to 3.09 Å and 2 Se at 2.88 Å, while one other Ag atom moves 1.1 Å towards the site. At a charge of −1, with one unpaired electron and 69% of the atoms' spin on one Be, two Ag, one Si and one Se, one Ag atom nearby moves 1.9 Å towards the site, and then has 1 Si at 2.54 Å, 1 Be at 2.60 Å, 2 Ag at 2.66 to 3.01 Å and 1 Se at 2.76 Å, while one other Ag atom moves 1.7 Å towards the site. At a charge of −2, one Ag atom nearby moves 1.9 Å towards the site, and then has 1 Be at 2.45 Å, 1 Si at 2.46 Å, 2 Ag at 2.65 to 3.16 Å and 1 Se at 2.92 Å, while one other Ag atom moves 1.6 Å towards the site.", "That near the conduction-band bottom, and at so high a charge, (−1/−2) may not lie in the gap at all, given the error of the correction for the cell's size.", "The charge −1 is stable by only 0.06 eV, which is within this method's error, so it may not be stable at all."]}, "run_times": {"this_property": ["Our DFT code, r²SCAN DFPT permittivity and Born charges with their ground state (8 atoms, 5×5×5 k-mesh, further k-points of its own for the field's response): 2.0 min on 4 vCPUs (Intel Xeon 6975P-C).", "Our DFT code, RPA@r²SCAN dielectric matrix at one q-point with its ground state (8 atoms, 4 k-points, 745 empty bands, 150 eV screening cutoff): 13 s on 16 vCPUs (AMD EPYC).", "Our DFT code, DD-RSH-CAM single point (8 atoms, 4×4×4 k-mesh): 43 s on 16 vCPUs (AMD EPYC).", "Our DFT code, DD-RSH-CAM's screened stand-in single point with band energies (8 atoms, 4×4×4 k-mesh, bands at 2 k-points): 49 s on 16 vCPUs (AMD EPYC).", "Our DFT code, r²SCAN single point (8 atoms, 4×4×4 k-mesh): 11 s on 4 vCPUs (AMD EPYC).", "Our DFT code, HSE06 single point with band energies (8 atoms, 4×4×4 k-mesh, bands at 2 k-points): 35 s on 16 vCPUs (AMD EPYC).", "Our DFT code, r²SCAN single point with band energies (8 atoms, 5×5×5 k-mesh, bands at 4 k-points): 9 s on 4 vCPUs (AMD EPYC).", "Our DFT code, r²SCAN DFPT Γ-point phonons, permittivity and Born charges with their ground state (8 atoms, 5×5×5 k-mesh, further k-points of its own for the field's response): 58 s on 16 vCPUs (AMD EPYC).", "pydefect, finite-size charge corrections, 19 runs: 2 to 3 s each on 4 vCPUs, summing to 40 s.", "Its runs, timed or not, include those on the perfect crystal, and the semilocal search for the defect's structures."]}}